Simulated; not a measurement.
{"case": "In in place of Si at the interface of C49-TiSi₂(021) on Si(110)", "method": "The results below are calculated by density functional theory, and not measured. Each follows the name of its functional. The learned potential PET-MAD relaxed 288 starting structures. From its lowest, undistorted sites and displacements of the best, r²SCAN in our DFT code (PAW, 500 eV, Gaussian smearing of 0.1 eV) relaxed 32 to 0.02 eV/Å on a shifted 3×3 k-mesh, and gave the listed sites' values on 5×5. The slab has a dipole correction. Its two ends are held, at the distance that PET-MAD's relaxation or else the clean cell gave, unless r²SCAN's stress across it was over 0.3 GPa and so reset that. HSE06, also in our DFT code, ran on the whole cell at r²SCAN's structures. Its value is its difference from r²SCAN on 3×3, added to r²SCAN's. Taking that on 2×2 instead moves the energies and shifts that are given by up to 0.02 eV. For 4 of HSE06's sites our DFT code warned that a state with a gap or unpaired electrons might lie lower, which wasn't pursued. Band edges are the bulk crystal's in the same functional, placed in the cell by the potential at its atoms. For the lower density, only each region's lowest site, and any undistorted rival of a distorted one, were relaxed again by r²SCAN in a wider cell, with spin where they had it and values on 2×3. The meshes leave a change of under about 0.03 eV between the densities unresolved. A site has spin only where a moment is given. Nothing has spin–orbit coupling.", "check_against_measurements": "This method failed its check against measurements: r²SCAN missed 14 segregation and partition energies at silicides and germanides by 0.46 eV (root mean square), against 0.28 eV for guessing zero, though nearly all of those rest on one study each and about half weren't at equilibrium. Its shifts at the lowest site missed 22 measured changes in the effective barrier, mostly at unknown densities of dopant, by 0.26 eV, against 0.29 eV for guessing no change, and had the right sign for only 11 of the 15 that were 0.1 eV or more. No measurement tested the segregation energy from the semiconductor's interior, which site is lowest, the barriers themselves, or any value in HSE06 or at the lower density.", "numerical_checks": "In 24 cases at contacts, r²SCAN single points in VASP came within 0.08 eV of our DFT code's for one segregation energy each and any shift, and a finer k-mesh moved those by up to 0.04 eV. A longer search found no lower site for that energy but for a form of Se in Si that only a dense sheet can take. A slab thinner by a fifth moved four dopants' energies at one contact by up to 0.07 eV from the semiconductor's interior and 0.13 eV from the metal's.", "limits": "This is one ordered interface at 0 K, with one dopant atom in each cell. It has no steps, dislocations, vacancies, clusters or second phases, which can dominate a real sample, and nothing tests whether so much of the dopant would dissolve.", "interface": "Calculated figures here are r²SCAN's, unless another method is named. C49-TiSi₂ (space group Cmcm, with a = 3.53, b = 13.52 and c = 3.57 Å before straining) is laid with its (021) face on Si(110), and its [−1 0 0] direction along the semiconductor's [0 0 1]. The semiconductor has r²SCAN's own lattice, and the contact is strained to fit it, by +2.9% along that direction and +0.8% across it. That leaves it under a mean tension of 3.5 GPa, which a relaxed film lacks. That stress lowers a dopant's energy inside the contact by about 0.11 eV for each 5 Å³ that it adds, and does the opposite for one that shrinks the crystal. This orientation was picked because it fits a small cell, and needn't be the one in which a real film grows. The Si ends in a plane of 8 Si. The next plane has 1 Si, and the one over it 3 Si. The bonds from the semiconductor to the contact, up to 1.2 times the sum of the covalent radii, are 12 Si–Ti of 2.58 to 3.14 Å and 5 Si–Si of 2.30 to 2.45 Å. The slab has 29 Å of the semiconductor under 16 Å of the contact. The contact's far face is held on the strained crystal's sites, and is bare. Hydrogen closes every bond of the semiconductor's far face. The learned potential PET-MAD searched over where each crystal ends and how the two lie, with single atoms of Ti and Si added or removed, and r²SCAN relaxed 10 of its lowest structures. The lowest of those was taken. Short anneals with that potential then found no lower arrangement of the same atoms. The search may have missed a lower structure, and kept only abrupt ones, so any mixing or further reaction of the two crystals is left out. The structure wasn't compared with a measured one.", "definitions": "The segregation energy is that of the cell with In on the lowest site found at the interface, less that with it on the lowest found in one side's interior, both in place of Si. It is negative where the dopant prefers the interface, which reaches from about 4.9 Å under the boundary to 3.2 Å over it. The boundary is the height at which Si, below, meets C49-TiSi₂. The energies in sites count from that lowest site at the interface. Every cell is neutral and has one dopant, so in an interior too the dopants form a sheet. Its carriers can pass to the other side, 1 to 2 nm away, so that reference isn't a bulk crystal's at a set Fermi level. The shift is the doped cell's barrier for electrons less the clean cell's, from the electrostatic potential at the deep atoms of each side, so that it includes any band bending in the first 1 to 2 nm. The barrier for holes changes by as much the other way. A barrier lies between the Fermi level and a band edge of bulk Si, and is negative where the Fermi level is in that band. In was also tried in place of Ti or as an interstitial, with DFT only where the potential put that near the lowest. Sites that replace different atoms are compared at the chemical potentials that the crystals Si and TiSi₂ set.", "warnings": ["In r²SCAN the fit leaves C49-TiSi₂ under a mean tension of 3.5 GPa, which can move a misfitting dopant's energy there by tenths of an eV from a relaxed film's.", "Some of these results are doubtful; see the notes after them."], "dopant_density_in_1e14_per_cm2": 1.19, "segregation_energy_eV": {"from the interior of Si": {"r2SCAN": -1.47, "HSE06": -1.72}, "from the interior of C49-TiSi₂": {"r2SCAN": -1.0, "HSE06": -1.16}}, "electron_barrier_shift_eV": {"r2SCAN": -0.11, "HSE06": -0.12}, "lowest_site_at_the_interface": {"relaxed_in": "r2SCAN", "place": "the first atomic layer of Si", "sort": "in place of Si", "height_over_the_boundary_A": -0.2, "neighbours": "5 Si at 2.70 to 3.27 Å and 4 Ti at 3.00 to 3.36 Å", "replaces_atom": 117, "moved_off_that_site_A": 0.5}, "partition_energy_eV": {"inside C49-TiSi₂ less inside Si": {"r2SCAN": -0.46, "HSE06": -0.56}}, "barriers_eV": {"r2SCAN": {"clean": {"for electrons": 0.41, "for holes": 0.37}, "doped": {"for electrons": 0.3, "for holes": 0.48}}, "HSE06": {"clean": {"for electrons": 0.56, "for holes": 0.59}, "doped": {"for electrons": 0.44, "for holes": 0.71}}}, "at_a_lower_density_in_r2SCAN": {"dopant_density_in_1e14_per_cm2": 0.6, "segregation_energy_eV": {"from the interior of Si": -1.32, "from the interior of C49-TiSi₂": -0.82}, "electron_barrier_shift_eV": -0.04, "neighbours_at_the_interface": "5 Si at 2.70 to 3.22 Å and 3 Ti at 2.94 to 3.25 Å"}, "sites": [{"relaxed_in": "r2SCAN", "place": "the interior of Si", "sort": "in place of Si", "height_over_the_boundary_A": -16.2, "neighbours": "4 Si at 2.52 to 2.55 Å", "replaces_atom": 59, "counts_as_the_interface": false, "energy_eV": {"r2SCAN": 1.47, "HSE06": 1.72}, "raises_the_upper_ends_levels_against_the_lowers_by_eV": {"r2SCAN": -0.41}}, {"relaxed_in": "r2SCAN", "place": "the fifth atomic layer of Si", "sort": "in place of Si", "height_over_the_boundary_A": -8.5, "neighbours": "4 Si at 2.53 to 2.54 Å", "replaces_atom": 67, "counts_as_the_interface": false, "energy_eV": {"r2SCAN": 1.33}, "raises_the_upper_ends_levels_against_the_lowers_by_eV": {"r2SCAN": -0.37}}, {"relaxed_in": "r2SCAN", "place": "the third atomic layer of Si", "sort": "in place of Si", "height_over_the_boundary_A": -4.6, "neighbours": "4 Si at 2.52 to 2.63 Å", "replaces_atom": 126, "counts_as_the_interface": true, "energy_eV": {"r2SCAN": 1.02, "HSE06": 1.16}, "electron_barrier_shift_eV": {"r2SCAN": 0.28, "HSE06": 0.38}}, {"relaxed_in": "r2SCAN", "place": "the first atomic layer of Si", "sort": "in place of Si", "height_over_the_boundary_A": -1.1, "neighbours": "3 Si at 2.51 to 2.68 Å and 1 Ti at 2.97 Å", "replaces_atom": 130, "counts_as_the_interface": true, "energy_eV": {"r2SCAN": 0.18}, "electron_barrier_shift_eV": {"r2SCAN": -0.04}}, {"relaxed_in": "r2SCAN", "place": "the first atomic layer of Si", "sort": "in place of Si", "height_over_the_boundary_A": -1.0, "neighbours": "4 Si at 2.57 to 2.63 Å and 2 Ti at 3.07 to 3.09 Å", "replaces_atom": 137, "counts_as_the_interface": true, "energy_eV": {"r2SCAN": 0.28}, "electron_barrier_shift_eV": {"r2SCAN": 0.09}}, {"relaxed_in": "r2SCAN", "place": "the first atomic layer of Si", "sort": "in place of Si", "height_over_the_boundary_A": -0.7, "neighbours": "6 Si at 2.50 to 3.28 Å and 2 Ti at 2.81 to 3.29 Å", "replaces_atom": 130, "moved_off_that_site_A": 1.1, "counts_as_the_interface": true, "energy_eV": {"r2SCAN": 0.23}, "electron_barrier_shift_eV": {"r2SCAN": -0.07}}, {"relaxed_in": "r2SCAN", "place": "the first atomic layer of Si", "sort": "in place of Si", "height_over_the_boundary_A": -0.2, "neighbours": "5 Si at 2.70 to 3.27 Å and 4 Ti at 3.00 to 3.36 Å", "replaces_atom": 117, "moved_off_that_site_A": 0.5, "counts_as_the_interface": true, "energy_eV": {"r2SCAN": 0.0, "HSE06": 0.0}, "electron_barrier_shift_eV": {"r2SCAN": -0.11, "HSE06": -0.12}}, {"relaxed_in": "r2SCAN", "place": "the interior of C49-TiSi₂", "sort": "in place of Si", "height_over_the_boundary_A": 8.6, "neighbours": "4 Si at 2.65 Å and 4 Ti at 2.76 to 2.80 Å", "replaces_atom": 198, "counts_as_the_interface": false, "energy_eV": {"r2SCAN": 1.01}}, {"relaxed_in": "r2SCAN", "place": "the interior of C49-TiSi₂", "sort": "in place of Si", "height_over_the_boundary_A": 10.2, "neighbours": "4 Si at 2.65 to 2.66 Å and 4 Ti at 2.78 to 2.80 Å", "replaces_atom": 204, "counts_as_the_interface": false, "energy_eV": {"r2SCAN": 1.0, "HSE06": 1.16}}], "change_in_an_electrons_potential_energy": {"about": "In r²SCAN, with the dopant on that lowest site: the median over the other atoms in slices of 4 Å, against the deep atoms of Si.", "height_over_the_boundary_A": [-30, -27, -22, -17, -13, -9, -6, -2, 2, 6, 10, 14, 16], "eV": [0.0, 0.0, 0.0, 0.0, 0.0, 0.0, 0.0, 0.05, 0.08, 0.11, 0.11, 0.11, 0.1]}, "structures": {"about": "Cartesian positions in Å, both relaxed in r²SCAN. The doped one has the lowest site at the interface, and began from PET-MAD's relaxed structure. Atoms count from 1.", "cell": [[7.6993, 5.4442, 0.0], [-7.6993, 5.4442, 0.0], [0.0, 0.0, 60.3723]], "boundary_z": 37.36, "held_atoms": [1, 2, 3, 4, 13, 14, 15, 16, 25, 26, 27, 28, 37, 38, 39, 40, 49, 50, 51, 52, 53, 54, 55, 56, 190, 191, 193, 194, 208, 209, 211, 212, 226, 227, 229, 230], "clean": ["Si -1.937 8.172 7.717", "Si -3.861 4.068 7.717", "Si 7.688 5.440 9.626", "Si -1.936 6.799 9.626", "Si 1.914 2.717 11.548", "Si -0.011 9.523 11.548", "Si 3.839 5.439 13.472", "Si 1.914 1.356 13.472", "Si -1.936 2.718 15.397", "Si 3.839 4.078 15.397", "Si -0.010 5.439 17.322", "Si 5.764 6.801 17.322", "Si 1.913 2.728 7.717", "Si -0.012 9.512 7.717", "Si 3.838 5.440 9.626", "Si 1.913 1.355 9.626", "Si -1.936 2.718 11.548", "Si 3.838 4.078 11.548", "Si -0.011 5.439 13.473", "Si 5.763 6.801 13.472", "Si 1.914 8.162 15.396", "Si -0.011 4.079 15.397", "Si -3.860 5.440 17.321", "Si 1.914 6.800 17.321", "Si 1.913 8.172 7.717", "Si -0.012 4.067 7.717", "Si -3.861 5.440 9.626", "Si 1.913 6.799 9.626", "Si -1.936 8.162 11.548", "Si -3.861 4.078 11.548", "Si 7.688 5.439 13.471", "Si -1.936 6.801 13.472", "Si 1.914 2.718 15.397", "Si -0.011 9.523 15.396", "Si 3.839 5.439 17.322", "Si 1.914 1.357 17.322", "Si -1.937 2.728 7.717", "Si 3.838 4.068 7.717", "Si -0.011 5.440 9.626", "Si 5.763 6.800 9.626", "Si 1.914 8.162 11.548", "Si -0.011 4.078 11.548", "Si -3.861 5.439 13.472", "Si 1.914 6.801 13.472", "Si -1.935 8.162 15.397", "Si -3.860 4.079 15.397", "Si 7.689 5.440 17.320", "Si -1.935 6.801 17.322", "H -1.936 7.305 6.500", "H -3.862 4.935 6.500", "H 1.913 1.861 6.501", "H -0.012 10.379 6.500", "H 1.913 7.305 6.500", "H -0.012 4.935 6.501", "H -1.936 1.861 6.501", "H 3.838 4.935 6.501", "Si 1.914 8.162 19.245", "Si -0.010 4.079 19.248", "Si -3.860 5.440 21.171", "Si 1.915 6.800 21.169", "Si -1.934 8.161 23.096", "Si -3.860 4.079 23.096", "Si 7.689 5.441 25.011", "Si -1.935 6.800 25.022", "Si 1.916 2.719 26.953", "Si -0.009 9.522 26.929", "Si 3.842 5.436 28.877", "Si 1.915 1.363 28.883", "Si -1.944 2.722 30.797", "Si 3.851 4.063 30.800", "Si -1.935 8.162 19.246", "Si -3.860 4.079 19.246", "Si 7.689 5.440 21.167", "Si -1.935 6.800 21.171", "Si 1.915 2.718 23.099", "Si -0.010 9.523 23.089", "Si 3.841 5.439 25.023", "Si 1.915 1.358 25.025", "Si -1.938 2.720 26.947", "Si 3.841 4.078 26.949", "Si -0.011 5.435 28.881", "Si 5.762 6.803 28.871", "Si 1.909 8.163 30.771", "Si -0.017 4.080 30.818", "Si -1.935 2.718 19.246", "Si 3.840 4.079 19.247", "Si -0.010 5.439 21.173", "Si 5.764 6.801 21.171", "Si 1.915 8.162 23.092", "Si -0.010 4.079 23.099", "Si -3.861 5.440 25.021", "Si 1.915 6.799 25.016", "Si -1.934 8.160 26.947", "Si -3.862 4.082 26.947", "Si 7.690 5.448 28.841", "Si -1.933 6.797 28.873", "Si 1.913 2.721 30.821", "Si -0.007 9.532 30.751", "Si 1.915 2.718 19.247", "Si -0.010 9.523 19.244", "Si 3.840 5.439 21.172", "Si 1.915 1.357 21.173", "Si -1.935 2.718 23.096", "Si 3.840 4.078 23.097", "Si -0.010 5.439 25.026", "Si 5.764 6.802 25.021", "Si 1.916 8.160 26.937", "Si -0.010 4.077 26.953", "Si -3.863 5.441 28.875", "Si 1.915 6.795 28.858", "Si -1.920 8.156 30.798", "Si -3.868 4.080 30.800", "Si -0.016 5.416 32.767", "Si -1.931 1.365 32.726", "Si 1.970 8.216 34.485", "Si 0.027 4.072 34.738", "Si -3.828 5.177 36.768", "Si 1.849 7.325 36.621", "Si -3.853 5.446 32.722", "Si 1.914 6.763 32.666", "Si -2.017 8.195 34.639", "Si -3.829 4.114 34.658", "Si 0.054 10.661 36.359", "Si -2.172 6.932 36.632", "Si -0.839 9.582 38.281", "Si 3.836 5.439 32.712", "Si 1.926 1.373 32.760", "Si -1.928 2.738 34.653", "Si 3.776 4.157 34.702", "Si 0.058 5.795 36.368", "Si -1.783 1.261 36.507", "Si -0.927 5.861 38.452", "Si -0.009 0.020 32.652", "Si -1.951 6.802 32.733", "Si 1.923 2.638 34.775", "Si -0.028 9.418 34.446", "Si 3.695 5.748 36.577", "Si -5.761 6.617 36.711", "Si -0.884 2.389 38.343", "Si 3.460 3.811 37.837", "Ti -5.907 4.203 38.712", "Ti -2.708 4.162 39.197", "Si 3.177 4.163 40.140", "Si -0.045 4.115 39.810", "Ti -4.298 4.145 41.910", "Ti -1.010 4.147 42.243", "Si 5.409 4.145 40.952", "Si 4.766 4.153 43.231", "Si 1.624 4.154 42.867", "Si 0.838 9.595 41.258", "Si -0.685 9.585 44.054", "Si -5.241 4.147 44.416", "Ti 1.734 5.842 38.792", "Ti 5.031 5.885 39.145", "Si -4.489 6.006 39.908", "Si -0.051 0.528 39.714", "Ti 3.397 5.990 41.942", "Ti 6.713 5.953 42.242", "Si -2.392 5.982 40.961", "Si -2.950 5.960 43.251", "Si -6.068 5.946 42.853", "Si 0.809 5.967 41.312", "Si -0.700 5.972 44.057", "Si 2.452 5.966 44.427", "Ti 1.697 2.385 38.980", "Ti -2.565 7.814 39.154", "Si 3.210 7.746 39.802", "Si 0.053 7.771 39.653", "Ti -4.312 7.763 41.951", "Ti -0.957 7.783 42.200", "Si -2.394 2.307 40.921", "Si -2.949 2.338 43.232", "Si 1.637 7.789 42.833", "Si 0.769 2.312 41.362", "Si -0.705 2.331 44.064", "Si 2.441 2.332 44.429", "Ti -2.641 4.148 45.071", "Ti 0.670 4.152 45.345", "Si -1.275 9.592 46.350", "Si 3.281 4.152 45.997", "Ti -0.986 4.150 48.174", "Ti 2.315 4.150 48.453", "Si 0.960 9.592 47.187", "Si 0.353 9.594 49.489", "Si 4.948 4.151 49.139", "Si -3.594 4.150 47.578", "Ti 0.708 4.150 51.285", "Ti 3.945 4.150 51.566", "Si -5.113 4.150 50.340", "Si -5.576 4.150 52.676", "Si -1.013 9.594 52.303", "Si -1.942 4.149 50.745", "Si -3.331 4.150 53.500", "Si -0.195 4.150 53.872", "Ti 5.056 5.967 45.069", "Ti 0.673 0.514 45.343", "Si -1.281 5.969 46.355", "Si -4.418 5.962 45.999", "Ti 6.713 5.965 48.174", "Ti -5.383 5.964 48.455", "Si 0.956 5.967 47.187", "Si 0.351 5.966 49.490", "Si -2.754 5.965 49.140", "Si 4.107 5.963 47.577", "Ti 0.708 0.521 51.285", "Ti -3.752 5.963 51.568", "Si 2.586 5.966 50.338", "Si 2.124 5.965 52.676", "Si -1.013 5.965 52.303", "Si 5.756 5.965 50.746", "Si 4.368 5.965 53.500", "Si -0.195 0.521 53.872", "Ti -2.647 7.779 45.061", "Ti 0.677 7.780 45.339", "Si -1.287 2.333 46.361", "Si 3.283 7.781 45.998", "Ti -0.986 7.781 48.173", "Ti 2.317 7.780 48.454", "Si 0.953 2.332 47.187", "Si 0.351 2.336 49.490", "Si -2.751 2.336 49.141", "Si -3.595 7.779 47.579", "Ti 0.707 7.780 51.285", "Ti 3.947 7.779 51.566", "Si 2.587 2.335 50.339", "Si 2.124 2.336 52.676", "Si -1.013 2.336 52.303", "Si -1.943 7.779 50.749", "Si -3.331 7.780 53.500", "Si -0.195 7.780 53.872"], "doped": ["Si -1.937 8.172 7.689", "Si -3.861 4.068 7.689", "Si 7.688 5.440 9.597", "Si -1.936 6.799 9.598", "Si 1.899 2.741 11.513", "Si -0.025 9.547 11.526", "Si 3.814 5.492 13.440", "Si 1.889 1.409 13.448", "Si -1.972 2.796 15.363", "Si 3.802 4.157 15.373", "Si -0.059 5.544 17.288", "Si 5.716 6.905 17.297", "Si 1.913 2.728 7.689", "Si -0.012 9.512 7.689", "Si 3.838 5.440 9.598", "Si 1.913 1.355 9.598", "Si -1.950 2.742 11.513", "Si 3.824 4.102 11.527", "Si -0.036 5.492 13.440", "Si 5.738 6.853 13.448", "Si 1.877 8.240 15.363", "Si -0.047 4.157 15.373", "Si -3.908 5.544 17.288", "Si 1.866 6.905 17.297", "Si 1.913 8.172 7.689", "Si -0.012 4.067 7.689", "Si -3.861 5.440 9.598", "Si 1.913 6.799 9.598", "Si -1.950 8.186 11.513", "Si -3.875 4.102 11.527", "Si 7.663 5.492 13.439", "Si -1.961 6.853 13.448", "Si 1.878 2.796 15.363", "Si -0.047 9.601 15.372", "Si 3.791 5.544 17.289", "Si 1.866 1.461 17.297", "Si -1.937 2.728 7.689", "Si 3.838 4.068 7.689", "Si -0.011 5.440 9.598", "Si 5.763 6.800 9.598", "Si 1.899 8.186 11.513", "Si -0.025 4.102 11.527", "Si -3.886 5.492 13.439", "Si 1.889 6.853 13.448", "Si -1.972 8.240 15.363", "Si -3.897 4.157 15.373", "Si 7.641 5.544 17.286", "Si -1.984 6.905 17.297", "H -1.936 7.305 6.472", "H -3.862 4.935 6.472", "H 1.913 1.861 6.472", "H -0.012 10.379 6.472", "H 1.913 7.305 6.472", "H -0.012 4.935 6.473", "H -1.936 1.861 6.472", "H 3.838 4.935 6.472", "Si 1.855 8.292 19.212", "Si -0.070 4.210 19.223", "Si -3.931 5.597 21.137", "Si 1.843 6.957 21.147", "Si -2.018 8.345 23.061", "Si -3.943 4.262 23.071", "Si 7.595 5.651 24.973", "Si -2.031 7.010 24.996", "Si 1.811 2.955 26.915", "Si -0.116 9.757 26.898", "Si 3.724 5.705 28.847", "Si 1.798 1.623 28.851", "Si -2.074 3.002 30.780", "Si 3.721 4.364 30.781", "Si -1.995 8.293 19.212", "Si -3.920 4.209 19.222", "Si 7.618 5.597 21.132", "Si -2.007 6.958 21.146", "Si 1.832 2.902 23.063", "Si -0.093 9.706 23.063", "Si 3.746 5.649 24.991", "Si 1.821 1.567 24.997", "Si -2.043 2.956 26.917", "Si 3.734 4.317 26.928", "Si -0.132 5.697 28.839", "Si 5.646 7.066 28.853", "Si 1.780 8.447 30.764", "Si -0.146 4.368 30.779", "Si -1.995 2.849 19.213", "Si 3.780 4.210 19.223", "Si -0.082 5.597 21.138", "Si 5.693 6.958 21.148", "Si 1.832 8.345 23.062", "Si -0.093 4.262 23.073", "Si -3.955 5.649 24.987", "Si 1.821 7.010 24.997", "Si -2.042 8.397 26.910", "Si -3.969 4.316 26.922", "Si 7.572 5.706 28.799", "Si -2.053 7.060 28.844", "Si 1.788 3.019 30.768", "Si -0.141 9.818 30.717", "Si 1.855 2.849 19.213", "Si -0.070 9.654 19.218", "Si 3.769 5.597 21.139", "Si 1.843 1.514 21.147", "Si -2.018 2.902 23.064", "Si 3.757 4.262 23.074", "Si -0.105 5.649 24.989", "Si 5.669 7.011 24.999", "Si 1.808 8.395 26.913", "Si -0.116 4.313 26.922", "Si -3.980 5.701 28.840", "Si 1.793 7.058 28.850", "Si -2.059 8.446 30.758", "Si -3.999 4.359 30.772", "Si -0.152 5.758 32.693", "Si -2.088 1.686 32.738", "Si 1.836 8.516 34.577", "Si -0.133 4.439 34.641", "In -3.977 5.634 37.132", "Si 1.790 7.608 36.752", "Si -4.013 5.747 32.684", "Si 1.795 7.095 32.695", "Si -2.139 8.513 34.557", "Si -4.011 4.513 34.673", "Si -0.355 10.935 36.272", "Si -1.842 7.511 36.649", "Si -0.786 9.470 38.106", "Si 3.695 5.729 32.717", "Si 1.781 1.685 32.699", "Si -2.110 3.131 34.650", "Si 3.629 4.440 34.714", "Si 0.045 6.055 36.360", "Si -2.059 1.627 36.468", "Si -0.961 5.725 38.393", "Si -0.147 0.346 32.594", "Si -2.105 7.092 32.681", "Si 1.719 2.990 34.680", "Si -0.159 9.731 34.353", "Si 3.565 5.943 36.641", "Si -6.369 7.091 36.618", "Si -0.723 2.286 38.333", "Si 3.453 3.919 37.831", "Ti -5.949 3.952 38.867", "Ti -2.589 3.995 39.232", "Si 3.185 4.105 40.136", "Si 0.027 4.039 39.790", "Ti -4.272 4.038 41.914", "Ti -0.960 4.052 42.233", "Si 5.428 4.061 40.931", "Si 4.792 4.075 43.225", "Si 1.656 4.067 42.865", "Si 0.835 9.468 41.285", "Si -0.665 9.512 44.056", "Si -5.218 4.074 44.419", "Ti 1.731 5.838 38.805", "Ti 5.093 5.812 39.129", "Si -4.476 5.831 39.942", "Si 0.010 0.379 39.697", "Ti 3.434 5.900 41.951", "Ti 6.746 5.868 42.235", "Si -2.336 5.884 40.928", "Si -2.922 5.875 43.230", "Si -6.031 5.857 42.846", "Si 0.835 5.894 41.318", "Si -0.676 5.889 44.056", "Si 2.475 5.891 44.432", "Ti 1.833 2.271 38.979", "Ti -2.619 7.734 39.074", "Si 3.292 7.629 39.802", "Si 0.001 7.658 39.700", "Ti -4.274 7.677 41.943", "Ti -0.970 7.684 42.222", "Si -2.332 2.197 40.940", "Si -2.917 2.258 43.236", "Si 1.655 7.695 42.847", "Si 0.815 2.207 41.351", "Si -0.671 2.256 44.063", "Si 2.471 2.257 44.425", "Ti -2.619 4.081 45.065", "Ti 0.694 4.084 45.345", "Si -1.261 9.537 46.352", "Si 3.305 4.088 45.998", "Ti -0.970 4.107 48.175", "Ti 2.331 4.110 48.453", "Si 0.976 9.541 47.185", "Si 0.365 9.565 49.488", "Si 4.960 4.116 49.138", "Si -3.576 4.102 47.578", "Ti 0.712 4.134 51.287", "Ti 3.952 4.134 51.564", "Si -5.104 4.124 50.340", "Si -5.576 4.150 52.676", "Si -1.013 9.594 52.304", "Si -1.935 4.129 50.745", "Si -3.331 4.150 53.500", "Si -0.195 4.150 53.872", "Ti 5.079 5.899 45.070", "Ti 0.699 0.451 45.340", "Si -1.263 5.909 46.354", "Si -4.395 5.903 45.997", "Ti 6.729 5.922 48.173", "Ti -5.368 5.923 48.454", "Si 0.972 5.914 47.187", "Si 0.362 5.936 49.489", "Si -2.738 5.932 49.140", "Si 4.123 5.916 47.576", "Ti 0.713 0.505 51.287", "Ti -3.747 5.948 51.567", "Si 2.594 5.939 50.339", "Si 2.124 5.965 52.676", "Si -1.013 5.965 52.304", "Si 5.764 5.943 50.745", "Si 4.368 5.965 53.500", "Si -0.195 0.521 53.872", "Ti -2.623 7.707 45.062", "Ti 0.697 7.714 45.339", "Si -1.263 2.280 46.357", "Si 3.305 7.720 45.997", "Ti -0.971 7.736 48.173", "Ti 2.332 7.740 48.453", "Si 0.972 2.281 47.189", "Si 0.360 2.305 49.491", "Si -2.738 2.301 49.139", "Si -3.578 7.731 47.575", "Ti 0.712 7.764 51.285", "Ti 3.953 7.762 51.565", "Si 2.593 2.308 50.340", "Si 2.124 2.336 52.676", "Si -1.013 2.336 52.304", "Si -1.935 7.759 50.746", "Si -3.331 7.780 53.500", "Si -0.195 7.780 53.872"]}, "notes_on_the_results": {"warnings": ["In r²SCAN a site about halfway to the interior of Si differs from the like site there by −0.14 eV, so that reference depends on its depth or its neighbours.", "In r²SCAN the segregation energy from C49-TiSi₂ changes by +0.18 eV at the lower density, so the main value isn't a lone dopant's."]}, "run_times": ["r²SCAN relaxation in our DFT code, 34 runs (230 to 231 atoms): 348 to 1,033 s each on 16 vCPUs (AMD EPYC).", "search of the dopant's sites with the learned potential PET-MAD (230 atoms): 914 s on 16 vCPUs (AMD EPYC).", "r²SCAN single point in our DFT code, 22 runs (2 to 230 atoms): 3 to 922 s each on 16 vCPUs (AMD EPYC).", "r²SCAN single point in our DFT code, 8 runs (230 to 460 atoms): 265 to 509 s each on 32 vCPUs (AMD EPYC).", "HSE06 single point in our DFT code, 5 runs (230 atoms): 363 to 706 s each on 60 vCPUs (AMD EPYC, Intel Xeon).", "HSE06 single point in our DFT code, 5 runs (230 atoms): 189 to 268 s each on 32 vCPUs (AMD EPYC).", "r²SCAN relaxation in our DFT code, 5 runs (460 atoms): 518 to 802 s each on 32 vCPUs (AMD EPYC).", "r²SCAN band edges of a bulk crystal in our DFT code, 2 runs (2 atoms): 5 s each on 16 vCPUs (AMD EPYC).", "HSE06 band edges of a bulk crystal in our DFT code (2 atoms): 7 s on 16 vCPUs (AMD EPYC)."]}